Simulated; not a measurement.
{"formula": "Ti4GaSnN2", "space_group": "P-6m2", "property": "Mössbauer parameters", "of": {"nucleus": "119Sn"}, "method": {"name": "r²SCAN", "program": "dft", "known_error": "In our tests its isomer shifts missed 27 measured ones by 0.12 mm/s on average, and its splittings were typically a quarter off, and too large for tin(II)."}, "notes": ["The parameters are for atoms at rest. Velocities are for the γ ray of 23.87 keV. The splitting has the sign of eQVzz, for the excited level's tabulated quadrupole moment Q of −132 mb (Stone, IAEA, INDC(NDS)-0833, 2021).", "The isomer shift is against CaSnO₃ or SnO₂, from the density at the nucleus by a straight line that is fitted to the measured shifts of 27 sites. How well it ranks similar crystals hasn't been tested.", "Spin–orbit coupling is left out, which can move the gradients at and beside Sn. In our tests it moved some heavy elements' by next to nothing, and Bi's in Bi₂Se₃ by over half."], "values": {"sites": {"Sn": {"isomer_shift_mm_per_s": 1.94, "quadrupole_splitting_mm_per_s": 2.16, "Vzz_1e21_V_per_m2": -26.0, "asymmetry": 0, "Vzz_axis": "along c"}}}, "structure": {"cell": {"a": 3.047, "c": 13.513}, "sites": [["Ti", "2g", 0, 0, 0.3279], ["Ti", "2h", "1/3", "2/3", 0.159], ["Ga", "1a", 0, 0, 0], ["Sn", "1d", "1/3", "2/3", 0.5], ["N", "2i", "2/3", "1/3", 0.2421]], "relaxed_in": "r²SCAN", "starting_structure": "a calculated one from the Open Quantum Materials Database"}, "ground_state": {"method": "r²SCAN", "program": "dft", "energy_above_hull_meV_per_atom": 24, "magnetic_order": "none"}, "notes_on_the_results": {"notes": ["By Löwdin's projections, Sn's valence shell holds 1.40 s and 2.94 p electrons, of which the p orbital along the axis of Vzz holds 1.26 electrons, and the two across it 0.84 each on average. These counts move charge from anions to cations, so they compare only between sites with like neighbours, and to about 0.03 electron. In our tests such counts followed large changes of a gradient, but not always those of about 10%. In a few test crystals an s electron was worth about +3.6 mm/s of shift, and a p electron −0.4."]}, "run_times": {"this_property": ["r²SCAN single point with electric field gradients (8 atoms, 4,374 k-points): 19 s on 16 vCPUs (AMD EPYC).", "r²SCAN single point with electric field gradients (8 atoms, 2,205 k-points): 33 s on 4 vCPUs (AMD EPYC).", "r²SCAN single point (8 atoms, 1,024 k-points): 29 s on 4 vCPUs (AMD EPYC).", "Together these used 9.2 vCPU-minutes."]}}